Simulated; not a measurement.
{"formula": "ZrGa2", "space_group": "Cmmm", "property": "electric field gradients and quadrupole couplings", "method": {"name": "r²SCAN", "program": "dft", "known_error": "In our tests on 74 crystals, 83 quadrupole couplings of various elements lay typically 10% from the measured ones, and within 25% four times in five, though small ones can be far off."}, "notes": ["The gradients are for atoms at rest. Vzz is the tensor's principal value of largest size. A coupling is the size of eQVzz/h, for the isotope's tabulated quadrupole moment Q (Stone, IAEA, INDC(NDS)-0833, 2021). A site's number counts its element's sites in the structure's order.", "The remaining notes are on the crystal's structure and ground state.", "A real form can lie above another if it is made at high pressure or temperature. DFT can also misrank two forms, as r²SCAN puts rutile above anatase, and hcp Co above bcc."], "caution": "Some of these results are doubtful; see the notes after them.", "values": {"sites": {"Zr": {"Vzz_1e21_V_per_m2": 2.65, "asymmetry": 0.26, "isotope": "91Zr", "quadrupole_coupling_size_MHz": 11.3, "highest_NQR_line_MHz": 3.33}, "Ga1": {"Vzz_1e21_V_per_m2": 11.6, "asymmetry": 0.11, "Vzz_axis": "along c", "isotope": "69Ga", "quadrupole_coupling_size_MHz": 47.8, "highest_NQR_line_MHz": 24.0}, "Ga2": {"Vzz_1e21_V_per_m2": 11.6, "asymmetry": 0.47, "Vzz_axis": "along a", "isotope": "69Ga", "quadrupole_coupling_size_MHz": 48.1, "highest_NQR_line_MHz": 24.9}, "Ga3": {"Vzz_1e21_V_per_m2": 7.6, "asymmetry": 0.89, "Vzz_axis": "along b", "isotope": "69Ga", "quadrupole_coupling_size_MHz": 31.4, "highest_NQR_line_MHz": 17.7}}}, "structure": {"cell": {"a": 3.986, "b": 12.917, "c": 4.127}, "sites": [["Zr", "4i", 0, 0.3508, 0], ["Ga", "2a", 0, 0, 0], ["Ga", "2c", 0.5, 0, 0.5], ["Ga", "4j", 0, 0.1788, 0.5]], "relaxed_in": "r²SCAN", "starting_structure": "a measured one from the Crystallography Open Database"}, "ground_state": {"method": "r²SCAN", "program": "dft", "energy_above_hull_meV_per_atom": 26, "magnetic_order": "none"}, "notes_on_the_results": {"notes": ["By Löwdin's projections, Ga1's p orbital along the axis of Vzz holds 0.55 electrons, and the two across it 0.77 each on average; Ga2's p orbital along the axis of Vzz holds 0.53 electrons, and the two across it 0.77 each on average; Ga3's p orbital along the axis of Vzz holds 0.64 electrons, and the two across it 0.80 each on average. These counts move charge from anions to cations, so they compare only between sites with like neighbours, and to about 0.03 electron. They can explain a change of tens of percent in a gradient, but no smaller one.", "At Zr, a coarser mesh of k-points may change the gradient by up to a quarter, or by 0.04 × 10²¹ V/m² where it is small.", "Where the asymmetry is near 1, Vzz's sign and axis say little.", "The remaining notes are on the crystal's structure and ground state.", "The crystal lies 26 meV per atom above another structure of this formula, one from our own calculations in space group Imma."]}, "run_times": {"this_property": ["r²SCAN single point with electric field gradients (6 atoms, 3,900 k-points): 21 s on 16 vCPUs (AMD EPYC).", "r²SCAN single point with electric field gradients (6 atoms, 1,728 k-points): 21 s on 4 vCPUs (AMD EPYC).", "r²SCAN single point (6 atoms, 864 k-points): 31 s on 4 vCPUs (AMD EPYC).", "Together these used 9.1 vCPU-minutes."]}}